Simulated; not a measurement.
{"formula": "TaON", "space_group": "I4_1md", "property": "dielectric response", "method": {"name": "r²SCAN perturbation theory, at 0 K", "program": "dft"}, "notes": ["The indices and the reflectance, at normal incidence, hold well below the gap and above the vibrations, and the polarisability is by Clausius and Mossotti's relation. A single permittivity is a mean over directions, and the single index and the reflectance follow from the mean electronic permittivity. The principal indices are listed lowest first, and the birefringence is their spread.", "Tensors have x along a and y in the plane of a and b, and a Born tensor is that of the atom at its site's listed position, with a row for each direction of the field.", "The listed frequencies are harmonic, at Γ and transverse, with each degenerate set given once. Stability away from Γ wasn't calculated.", "The static permittivity is for a cell that keeps its shape, so it leaves out any part from a piezoelectric strain.", "The values leave out spin–orbit coupling.", "The remaining notes are on the crystal's structure and ground state.", "The gap in r²SCAN is typically 20 to 30% too narrow, by our tests."], "caution": "Some of these results are doubtful; see the notes after them.", "structure": {"cell": {"a": 3.907, "c": 10.279}, "sites": [["Ta", "4a", 0, 0, 0], ["O", "4a", 0, 0, 0.2279], ["N", "4a", 0, 0, 0.8112]], "relaxed_in": "r²SCAN", "starting_structure": "a calculated one from the Alexandria database"}, "values": {"static_permittivity": 31.8, "electronic_permittivity": 6.69, "ionic_permittivity": 25.2, "refractive_index": 2.59, "principal_refractive_indices": [2.548, 2.605, 2.605], "birefringence": 0.057, "reflectance_below_the_gap": 0.196, "electronic_polarisability_Å3_per_formula_unit": 6.13, "static_permittivity_tensor": [[34.4, 0, 0], [0, 34.4, 0], [0, 0, 26.7]], "electronic_permittivity_tensor": [[6.79, 0, 0], [0, 6.79, 0], [0, 0, 6.49]], "born_charges_e": [{"site": "Ta", "mean": 6.89, "tensor": [[7.59, 0, 0], [0, 6.74, 0], [0, 0, 6.35]]}, {"site": "O", "mean": -3.33, "tensor": [[-1.34, 0, 0], [0, -6.16, 0], [0, 0, -2.49]]}, {"site": "N", "mean": -3.56, "tensor": [[-5.66, 0, 0], [0, -1.16, 0], [0, 0, -3.86]]}], "infrared_active_frequencies_cm-1": [99, 188, 237, 299, 512, 696, 707], "permittivity_that_each_adds": [2.57, 3.04, 6.02, 7.04, 5.76, 0.01, 0.73], "other_optical_frequencies_cm-1": [208, 380, 793], "highest_polar_longitudinal_frequency_cm-1": 848}, "measured": ["Measured on TaNO (P21/c): highest zone-centre phonon 835 cm⁻¹ (powder, Raman at ambient conditions)."], "ground_state": {"method": "r²SCAN", "program": "dft", "energy_above_hull_meV_per_atom": 74, "magnetic_order": "none"}, "notes_on_the_results": {"notes": ["The k-mesh may be coarse for the vibrations. It wasn't refined further, since a small error in their forces would change the static permittivity by under 4%.", "Of the 25.2 that the ions add to the mean permittivity, 7.04 comes from the vibration at 299 cm⁻¹ (kinetic energy 72% N, 17% O and 11% Ta), 6.02 from that at 237 cm⁻¹ (87% O and 10% Ta) and 5.76 from that at 512 cm⁻¹ (51% O and 46% N). The lowest vibration that adds 0.1 or more is at 99 cm⁻¹ (98% Ta), and adds 2.57. The polar vibrations' mean frequency, weighted by what each adds and taken over inverse squares, is 213 cm⁻¹.", "The lowest optical vibration's kinetic energy is 98% Ta, and the highest one's 99% N.", "The remaining notes are on the crystal's structure and ground state.", "The crystal lies 74 meV per atom above another structure of this formula, a measured one (COD 1525454) in space group P2_1/c."], "on_the_method": {"known_error": "In our tests against measurements, in r²SCAN, electronic permittivities over 5, in transition metals' compounds, were typically 16% too high (12 crystals), and static ones from 20 to 40 were 16% off (20, mostly measured at room temperature)."}}, "run_times": {"this_property": ["r²SCAN DFPT Γ-point phonons, permittivity and Born charges with their ground state (6 atoms, 200 k-points, further k-points of its own for the field's response): 45 s on 4 vCPUs (Intel Xeon)."]}}